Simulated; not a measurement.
{"material": "Pm-3m FeNi₃(110) on P-31m Ta₂N(10-10)", "family": "joints between two conductors", "design": {"substrate": "Ta2N", "film": "FeNi3", "fit": 1}, "method": "One abrupt interface between two stoichiometric slabs in vacuum, at 0 K, with the film strained to the substrate. Indices are on the axes of each space group's standard setting. Each crystal was relaxed beforehand in r²SCAN+rVV10 in VASP. The learned potential PET-MAD ranked its faces and endings, and with D3 chose the arrangement, and but for magnetic metals and some other magnets set the film's thinning and inner displacements and each slab's far face, which DFT holds as they are. r²SCAN+rVV10 in our DFT code (PAW, 480 eV, dipole correction) relaxed up to 6 Å on each side of the interface, and the same atoms of each slab alone, for up to three pairs of endings. The values are those of the pair with the highest work of separation less the cost of its two cuts, which is the potential's less what the bare slabs gain in DFT.", "check_against_measurements": {"summary": "The works were compared with published values for 30 pairs. The 6 pairs of solid elements, whose values rest on estimated surface energies, were 0.27 J/m² off (root mean square), but the 24 of a metal on a carbide, nitride or boride, mostly measured as liquid drops and then raised by 28% (the median by which the solid metals' calculated surface energies exceed their liquids' measured surface tensions), were 1.3 J/m² too high on average, and their differences hardly beat predicting none (1.15 against 1.26 J/m²). The work functions of 41 faces, nearly all of elements, were 0.31 eV off, and 0.11 eV too low on average. Works between other compounds, and the distance, are unchecked. About a fifth of the library was added after this comparison: most of its magnets, ordered alloys and semimetals, every crystal of over 24 atoms, and those with Pr, Nd or a noble gas.", "properties": {"work of separation": {"bar": "missed, with an error in a change of 1.18 J/m², against a bar of 0.45 and 1.44 for predicting no change", "least_change_taken_as_resolved": "1.45 J/m²"}, "contact potential": {"bar": "missed, with an error in a change of 0.41 eV, against a bar of 0.30 and 0.82 for predicting no change", "least_change_taken_as_resolved": "0.45 eV"}}}, "warnings": ["Nothing tests how far the two crystals would react in time, or whether this interface could be grown. Other faces, endings or oxygen contents can give very different values."], "substrate": {"formula": "Ta2N", "space_group": "P-31m", "lattice_lengths_A": [5.279, 5.279, 4.923], "face": "(10-10)", "cells_in_the_ending": 1, "outer_planes_before_relaxing": "Ta₂N, Ta₂N at 1.5 Å", "on_the_relaxed_bare_face": "each element's outermost atom lies at a depth of 0.0 Å for N and 0.1 Å for Ta", "bare_work_function_eV": 4.27}, "film": {"formula": "FeNi3", "space_group": "Pm-3m", "lattice_lengths_A": [3.505, 3.505, 3.505], "face": "(110)", "cells_in_the_ending": 1, "outer_planes_before_relaxing": "Ni₂, FeNi at 1.2 Å, Ni₂ at 2.5 Å", "on_the_relaxed_bare_face": "each element's outermost atom lies at a depth of 0.0 Å for Ni and 1.1 Å for Fe", "note": "The lattice lengths are the unstrained crystal's, and the bare levels the strained film's.", "bare_work_function_eV": 4.46}, "fit": "3 cells of FeNi₃(110) on 2 of Ta₂N(10-10), with [1-10] along [0001], in 52.0 Å² and 114 atoms; the film is strained by +0.4% and −0.7% in the plane and +0.1% along its normal", "values": {"work_of_separation_J_per_m2": 4.2, "shortest_distance_across_A": 1.9, "contact_potential_eV": 0.19}, "standard_errors": {}, "definitions": {"work_of_separation_J_per_m2": "The energy to part the interface into two relaxed slabs, with the film still strained.", "shortest_distance_across_A": "The shortest distance between an atom of the substrate and one of the film.", "contact_potential_eV": "The film's work function less the substrate's, on the bare faces that join."}, "search": ["the learned potential PET-MAD, with D3's dispersion, relaxed 32 placings of 2 pairs of endings, and has a work of separation of 4.46 J/m² for this one", "Ta₂N ends, before relaxing and in one cell of its face, in Ta₂N, Ta₂N at 1.5 Å", "FeNi₃ ends, before relaxing and in one cell of its face, in Ni₂, FeNi at 1.2 Å, Ni₂ at 2.5 Å", "the potential has no spin, and was given Cr in place of Fe", "in the search, ferromagnetic FeNi₃ kept its bulk's structure throughout"], "other_endings": ["in the same DFT with FeNi₃ ending in FeNi, Ni₂ at 1.2 Å, FeNi at 2.5 Å, which ranks 0.40 J/m² behind: contact potential −0.13 eV and work of separation 3.78 J/m², with a bare work function of 4.14 eV for FeNi₃ and Fe–N nearest across (its joined cell's furthest atom, of Fe, moved 0.25 Å)"], "bonding": "shortest distance across 1.90 Å (Ni–N, the film's atom first); contacts within 1.17 times their covalent radii and 0.7 Å of both atoms' shortest: Ni–N 1.9 per nm² at 1.90 Å, Ni–Ta 21.2 per nm² at 2.40–2.85 Å, Fe–Ta 1.9 per nm² at 2.94 Å", "structure": {"cell_A": [[4.923, 0.0, 0.0], [0.0, 10.558, 0.0], [0.0, 0.0, 38.4]], "symbols": "Ta Ta N Ta Ta N Ta Ta N Ta Ta N Ta Ta N Ta Ta N Ta Ta N Ta Ta N Ta Ta N Ta Ta N Ta Ta N Ta Ta N Ta Ta N Ta Ta N Ta Ta N Ta Ta N Ta Ta N Ta Ta N Fe Ni Ni Ni Fe Ni Ni Ni Fe Ni Ni Ni Fe Ni Ni Ni Fe Ni Ni Ni Fe Ni Ni Ni Fe Ni Ni Ni Fe Ni Ni Ni Fe Ni Ni Ni Fe Ni Ni Ni Fe Ni Ni Ni Fe Ni Ni Ni Fe Ni Ni Ni Fe Ni Ni Ni Fe Ni Ni Ni", "substrate_atoms": 54, "positions_from_the_learned_potential_A": [[1.42, 4.35, 6.73], [3.49, 0.93, 6.74], [2.46, 2.64, 6.58], [3.71, 3.54, 8.11], [1.21, 1.74, 8.11], [4.92, 5.28, 8.04], [3.71, 0.86, 9.64], [1.21, 4.42, 9.64], [2.46, 2.64, 9.64], [1.22, 1.77, 11.17], [3.7, 3.51, 11.17], [2.46, 5.28, 11.17], [3.71, 0.88, 12.69], [1.21, 4.4, 12.69], [0.0, 2.64, 12.69], [3.7, 3.53, 14.19], [1.22, 1.75, 14.19], [2.45, 10.54, 14.22], [1.19, 4.41, 15.68], [3.73, 0.87, 15.68], [2.46, 2.64, 15.7], [3.74, 3.55, 17.2], [1.18, 1.74, 17.19], [0.03, 10.52, 17.34], [3.59, 0.97, 18.62], [1.33, 4.32, 18.6], [2.46, 2.64, 18.54], [1.42, 9.63, 6.73], [3.49, 6.21, 6.74], [2.46, 7.92, 6.58], [3.71, 8.82, 8.11], [1.21, 7.02, 8.11], [4.92, 0.0, 8.04], [3.71, 6.14, 9.64], [1.21, 9.7, 9.64], [2.46, 7.92, 9.64], [1.22, 7.05, 11.17], [3.7, 8.79, 11.17], [2.46, 10.56, 11.17], [3.71, 6.16, 12.69], [1.21, 9.68, 12.69], [0.0, 7.92, 12.69], [3.71, 8.78, 14.24], [1.21, 7.05, 14.24], [2.48, 5.3, 14.22], [1.22, 9.67, 15.78], [3.7, 6.17, 15.78], [2.46, 7.92, 15.81], [3.74, 8.79, 17.34], [1.18, 7.05, 17.35], [4.89, 5.32, 17.33], [3.58, 6.16, 18.95], [1.34, 9.67, 18.91], [2.46, 7.93, 18.77], [3.69, 6.09, 31.82], [1.23, 6.09, 31.82], [0.0, 7.85, 30.57], [2.46, 7.85, 30.57], [1.23, 6.09, 29.33], [3.69, 6.09, 29.33], [2.46, 7.85, 28.09], [0.0, 7.85, 28.09], [3.69, 6.09, 26.85], [1.23, 6.09, 26.85], [0.0, 7.85, 25.61], [2.46, 7.85, 25.61], [1.23, 6.09, 24.37], [3.69, 6.09, 24.37], [2.46, 7.85, 23.13], [0.0, 7.85, 23.13], [3.69, 6.09, 21.89], [1.23, 6.09, 21.89], [0.0, 7.85, 20.65], [2.46, 7.85, 20.65], [3.69, 9.61, 31.82], [1.23, 9.61, 31.82], [0.0, 0.81, 30.57], [2.46, 0.81, 30.57], [1.23, 9.61, 29.33], [3.69, 9.61, 29.33], [2.46, 0.81, 28.09], [0.0, 0.81, 28.09], [3.69, 9.61, 26.85], [1.23, 9.61, 26.85], [0.0, 0.81, 25.61], [2.46, 0.81, 25.61], [1.23, 9.61, 24.37], [3.69, 9.61, 24.37], [2.46, 0.81, 23.13], [0.0, 0.81, 23.13], [3.69, 9.61, 21.89], [1.23, 9.61, 21.89], [0.0, 0.81, 20.65], [2.46, 0.81, 20.65], [3.69, 2.57, 31.82], [1.23, 2.57, 31.82], [0.0, 4.33, 30.57], [2.46, 4.33, 30.57], [1.23, 2.57, 29.33], [3.69, 2.57, 29.33], [2.46, 4.33, 28.09], [0.0, 4.33, 28.09], [3.69, 2.57, 26.85], [1.23, 2.57, 26.85], [0.0, 4.33, 25.61], [2.46, 4.33, 25.61], [1.23, 2.57, 24.37], [3.69, 2.57, 24.37], [2.46, 4.33, 23.13], [0.0, 4.33, 23.13], [3.69, 2.57, 21.89], [1.23, 2.57, 21.89], [0.0, 4.33, 20.65], [2.46, 4.33, 20.65]], "relaxed_positions_A": [[1.42, 4.35, 6.73], [3.49, 0.93, 6.74], [2.46, 2.64, 6.58], [3.71, 3.54, 8.11], [1.21, 1.74, 8.11], [4.92, 5.28, 8.04], [3.71, 0.86, 9.64], [1.21, 4.42, 9.64], [2.46, 2.64, 9.64], [1.22, 1.77, 11.17], [3.7, 3.51, 11.17], [2.46, 5.28, 11.17], [3.71, 0.88, 12.69], [1.21, 4.4, 12.69], [0.0, 2.64, 12.69], [3.7, 3.52, 14.2], [1.22, 1.75, 14.2], [2.45, 10.54, 14.23], [1.2, 4.39, 15.72], [3.73, 0.87, 15.72], [2.46, 2.63, 15.72], [3.75, 3.51, 17.24], [1.18, 1.74, 17.25], [0.02, 10.52, 17.37], [3.56, 0.92, 18.69], [1.36, 4.33, 18.66], [2.47, 2.63, 18.57], [1.42, 9.63, 6.73], [3.49, 6.21, 6.74], [2.46, 7.92, 6.58], [3.71, 8.82, 8.11], [1.21, 7.02, 8.11], [4.92, 0.0, 8.04], [3.71, 6.14, 9.64], [1.21, 9.7, 9.64], [2.46, 7.92, 9.64], [1.22, 7.05, 11.17], [3.7, 8.79, 11.17], [2.46, 10.56, 11.17], [3.71, 6.16, 12.69], [1.21, 9.68, 12.69], [0.0, 7.92, 12.69], [3.71, 8.79, 14.24], [1.22, 7.05, 14.24], [2.47, 5.29, 14.23], [1.22, 9.67, 15.8], [3.7, 6.16, 15.79], [2.46, 7.91, 15.79], [3.74, 8.78, 17.35], [1.18, 7.04, 17.35], [4.91, 5.29, 17.35], [3.56, 6.12, 18.88], [1.36, 9.68, 18.94], [2.47, 7.9, 18.74], [3.69, 6.1, 31.75], [1.23, 6.1, 31.75], [0.0, 7.86, 30.51], [2.46, 7.86, 30.51], [1.23, 6.1, 29.27], [3.69, 6.1, 29.27], [2.46, 7.86, 28.03], [0.0, 7.86, 28.03], [3.69, 6.1, 26.79], [1.23, 6.1, 26.79], [0.0, 7.86, 25.54], [2.46, 7.86, 25.55], [1.23, 6.12, 24.3], [3.69, 6.12, 24.32], [2.47, 7.88, 23.06], [-0.0, 7.87, 23.03], [3.72, 6.14, 21.82], [1.23, 6.1, 21.85], [0.02, 7.81, 20.46], [2.45, 7.83, 20.64], [3.69, 9.62, 31.75], [1.23, 9.62, 31.75], [0.0, 0.82, 30.51], [2.46, 0.82, 30.51], [1.23, 9.62, 29.27], [3.69, 9.62, 29.27], [2.46, 0.82, 28.03], [0.0, 0.82, 28.03], [3.69, 9.62, 26.79], [1.23, 9.62, 26.79], [0.0, 0.81, 25.56], [2.47, 0.81, 25.57], [1.23, 9.61, 24.3], [3.7, 9.61, 24.3], [2.47, 0.79, 23.13], [0.0, 0.8, 23.09], [3.71, 9.61, 21.69], [1.21, 9.58, 21.79], [0.05, 0.87, 20.66], [2.38, 0.82, 20.77], [3.69, 2.58, 31.75], [1.23, 2.58, 31.75], [0.0, 4.34, 30.51], [2.46, 4.34, 30.51], [1.23, 2.58, 29.27], [3.69, 2.58, 29.27], [2.46, 4.34, 28.03], [0.0, 4.34, 28.03], [3.69, 2.58, 26.79], [1.23, 2.58, 26.79], [0.0, 4.34, 25.56], [2.46, 4.34, 25.57], [1.23, 2.57, 24.31], [3.7, 2.57, 24.33], [2.46, 4.35, 23.14], [-0.01, 4.35, 23.11], [3.71, 2.58, 21.84], [1.24, 2.62, 21.89], [-0.01, 4.37, 20.66], [2.54, 4.4, 20.77]], "largest_force_eV_per_A": 0.049}, "run_times": ["structure search with the learned potential PET-MAD and D3 (114 atoms): 190 s on 16 vCPUs (Intel Xeon).", "r²SCAN+rVV10 relaxation of a slab in our DFT code, 5 runs (54 to 114 atoms): 54 to 2,099 s each on 16 vCPUs (AMD EPYC, Intel Xeon).", "r²SCAN+rVV10 single point of a slab in our DFT code, 2 runs (114 atoms): 664 to 681 s each on 60 vCPUs (AMD EPYC).", "r²SCAN+rVV10 single point of a slab in our DFT code, 3 runs (54 to 60 atoms): 118 to 574 s each on 16 vCPUs (AMD EPYC, Intel Xeon)."]}